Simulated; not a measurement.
{"what": "The passage of one HF molecule from the gas through monolayer 1H-WSe₂ with two Se vacancies, one in each face and as close as they can be.", "series": ["Gases through monolayer 1H-WSe₂ with two Se vacancies, one in each face and as close as they can be (the gas changes)", "HF through openings in monolayer 1H-WSe₂ (the opening changes)", "HF through sheets with two chalcogen vacancies, one in each face and as close as they can be (the sheet changes)"], "method": "Plane-wave PAW DFT in VASP 6.6.1, with Gaussian smearing of 0.01 eV, and a correction of the energy for the cell's dipole. Structures, and every value that names no other method, are from r²SCAN+rVV10 on Γ alone, at its own lattice constant. Structures, paths and vibrations are on quicker settings (450 eV, coarser grids and softer datasets), and the values under energies are single points at 500 eV. At each minimum and top the next lower total moment was tried too. So was the next higher, if the free guest and the empty sheet have that much, if moments were opposed, or if the gap for turning a spin was under 1.2 eV. Where a low-lying state had two or more unpaired electrons on separate atoms, one start with those opposed was tried as well. The values of HSE06+D3(BJ), rev-vdW-DF2, RPBE+D3(0) are single points at those structures, from r²SCAN+rVV10's lowest spin state and any of another total within 0.4 eV, and not their own minima or saddles. D3 is added by the library dftd3, with no three-body term. Each value under energies includes the change that r²SCAN+rVV10 gave on a shifted 2×2 k-mesh. The periodic cell is neutral, with one guest, and the sheet free-standing, with no substrate or field. Spin is collinear, with no spin–orbit coupling. Energies are static, with no zero-point or thermal terms, except where they say so.", "search": "The learned potential PET-MAD-S 1.6 proposed the structures. It relaxed the gas from 36 random places and turns within the sheet, each at a fixed height and within 2.1 Å of the defect's middle, and from ten above it. From 4 of the lowest of those in which the gas and the sheet stayed whole, it pulled the gas out to both sides, which gave no whole way through. For its well, r²SCAN+rVV10 also relaxed the gas from just over that middle, in two turns. Minima were relaxed in r²SCAN+rVV10 with every atom free and the cell fixed. No way was tried on which the gas comes out in pieces or changes atoms with the sheet, and reactions weren't searched for, so a lower route or minimum may exist.", "lab_check": "This kind missed four of its five marks against measurements, in r²SCAN+rVV10, one of them only for want of two rates. The barriers out of bilayer silica's cage for Ar, Kr and Xe are 1% under, 11% over and 22% over those that we infer from release temperatures on Ru (Zhong et al., Adv. Funct. Mater. 29, 1806583), so their rise from Ar to Xe is 57% too steep. Ten wells on graphene are 19% deeper in all than values scaled from graphite's, and neon's twice as deep. Three wells' heights are within 4%. Of twelve measured limits on rates through perfect sheets, ten are met, and for two we have no rate. We found no measured barrier for a known vacancy, boundary or hole, so those are unchecked.", "known_errors": "The search can miss a lower path or minimum. Eight random cases were searched again, harder and from another seed: seven gave the same within 2 meV, and one a top 16% higher. In cells 1.8 times as large, three cases on graphene and h-BN had tops and wells within 7%. The other functionals are at the main one's lattice constant, so part of their spread is strain. In graphene and h-BN, RPBE gains about 0.8 eV for each Å by which the sheet's bonds lengthen in all, which can be most of a low barrier, and rev-vdW-DF2 a third of that. On the chalcogenides that turns the relaxations' noise into up to 0.01 eV, or all of helium's well. ", "definitions": "Energies count from the free, relaxed gas and the empty sheet, unless they say otherwise. The path runs from above the sheet to below it. A height is that of the gas's centre of mass over the sheet's middle plane, as that lies about the opening. A well is a minimum in which the gas is whole, and none of its atoms lies within 1.2 times their covalent radii's sum of one of the sheet's. A minimum that fails that test counts as bonded, but for a noble gas's. The energy that is simply called the well's is that of the lowest before the path's first hump, or where the faces are alike, of any deeper one after its last, whose mirror image would come first. One within the opening is any between the first and last humps, and can lie outside the sheet. The contacts are the shortest, and the tightest for the atoms' covalent radii, and needn't be whole shells. An element's widening is the mean move, away from the gas and within the sheet's plane, of its atom that is nearest to the gas and any up to 0.3 Å further. A tilt is the angle of the line from its F to its H from the upward normal.", "empty_sheet": {"cell": "W27Se52", "lattice_constant_A": 3.304, "faces_are_alike": true, "widest_straight_channel_radius_to_the_nuclei_A": 1.79, "cell_moment_muB": 0, "gap_between_the_cells_levels_at_Γ_eV": {"r²SCAN+rVV10": 1.29, "HSE06+D3(BJ)": 1.69}, "about": "It was relaxed from the lowest form that an earlier search, in our DFT code, had found from starts near the plain cut. One whose atoms have hopped to other sites could be lower.", "largest_move_as_the_opening_relaxed_A": 0.29}, "free_gas": {"bonds_A": ["F–H 0.928"], "moment_muB": 0}, "outcome": "There is no barrier to give, as the learned potential found no way on which the gas came through whole and left the sheet's atoms in their places. DFT didn't test that. The search met a minimum in which the gas has broken, 0.82 eV under the free gas in r²SCAN+rVV10, which includes any change in the sheet's own form. The barrier to that wasn't calculated.", "energies": {"well_over_the_free_gas_eV": {"r²SCAN+rVV10": -0.33, "HSE06+D3(BJ)": -0.31, "rev-vdW-DF2": -0.31, "RPBE+D3(0)": -0.4}, "bonded_minimum_over_the_free_gas_eV": {"r²SCAN+rVV10": -0.82, "HSE06+D3(BJ)": -0.66, "rev-vdW-DF2": -0.6, "RPBE+D3(0)": -0.24}}, "agreement": {"well_over_the_free_gas": "The 4 functionals span 0.090 eV (27% of r²SCAN+rVV10's value), and agree on the sign."}, "well": {"height_A": 3.31, "from_the_axis_A": 0.02, "tilt_degrees": 179, "own_bonds_A": ["F–H 0.950"], "closest_contacts_A": ["H to W 2.90", "H to W 2.90", "H to W 2.90"], "bader_charge_e": -0.11, "largest_move_of_a_sheet_atom_A": 0.01, "cell_moment_muB": 0, "gap_between_the_cells_levels_at_Γ_eV": {"r²SCAN+rVV10": 1.26, "HSE06+D3(BJ)": 1.65}}, "bonded_minimum": {"height_A": 1.2, "from_the_axis_A": 0.03, "tilt_degrees": 173, "own_bonds_A": ["F–H 2.275"], "closest_contacts_A": ["H to W 1.86", "F to W 2.19", "F to W 2.19", "F to W 2.23", "H to W 2.12", "H to W 2.12"], "bader_charge_e": -1.12, "largest_move_of_a_sheet_atom_A": 0.25, "cell_moment_muB": 0, "gap_between_the_cells_levels_at_Γ_eV": {"r²SCAN+rVV10": 0.89, "HSE06+D3(BJ)": 1.28}}, "structures": {"about": "Cartesian positions in Å, from r²SCAN+rVV10, of the guest and then of 24 of the sheet's atoms about its way.", "cell": [[14.869, 8.585, 0.0], [-14.869, 8.585, 0.0], [0.0, 0.0, 17.0]], "empty": ["W 3.25 -1.88 0.00", "W 1.40 0.81 0.00", "Se 3.16 0.02 1.65", "Se 3.16 0.02 -1.65", "W 4.90 0.95 0.00", "W -1.40 0.81 0.00", "W -3.28 3.76 0.00", "Se -1.60 2.73 1.65", "Se -1.60 2.73 -1.65", "W 0.00 3.75 0.00", "Se 1.60 2.73 1.65", "Se 1.60 2.73 -1.65", "W 3.28 3.76 0.00", "W -1.62 -4.72 0.00", "W -3.25 -1.88 0.00", "Se -1.56 -2.75 1.65", "Se -1.56 -2.75 -1.65", "W 1.62 -4.72 0.00", "W 0.00 -1.62 0.00", "Se 1.56 -2.75 1.65", "Se 1.56 -2.75 -1.65", "W -4.90 0.95 0.00", "Se -3.16 0.02 1.65", "Se -3.16 0.02 -1.65"], "well": ["F -0.02 0.01 3.35", "H 0.00 0.00 2.41", "W 3.25 -1.88 0.00", "W 1.40 0.81 0.00", "Se 3.16 0.02 1.65", "Se 3.16 0.02 -1.65", "W 4.90 0.95 0.00", "W -1.40 0.81 0.00", "W -3.27 3.76 0.00", "Se -1.60 2.73 1.65", "Se -1.60 2.73 -1.65", "W 0.00 3.75 0.00", "Se 1.60 2.73 1.65", "Se 1.60 2.73 -1.65", "W 3.27 3.76 0.00", "W -1.62 -4.72 0.00", "W -3.25 -1.88 0.00", "Se -1.57 -2.75 1.65", "Se -1.57 -2.75 -1.65", "W 1.62 -4.72 0.00", "W 0.00 -1.62 0.00", "Se 1.56 -2.75 1.65", "Se 1.56 -2.75 -1.65", "W -4.90 0.95 0.00", "Se -3.16 0.02 1.65", "Se -3.16 0.02 -1.65"], "bonded_minimum": ["F 0.01 0.01 1.33", "H 0.25 0.14 -0.93", "W 3.28 -1.84 0.01", "W 1.61 0.93 0.07", "Se 3.28 0.01 1.71", "Se 3.23 0.05 -1.65", "W 4.93 0.96 0.02", "W -1.58 0.71 -0.01", "W -3.27 3.78 0.00", "Se -1.61 2.74 1.63", "Se -1.60 2.70 -1.61", "W 0.05 3.76 0.01", "Se 1.65 2.84 1.71", "Se 1.65 2.77 -1.64", "W 3.30 3.79 0.02", "W -1.64 -4.72 0.00", "W -3.29 -1.90 0.01", "Se -1.63 -2.82 1.68", "Se -1.65 -2.79 -1.70", "W 1.64 -4.72 0.00", "W -0.18 -1.72 -0.01", "Se 1.56 -2.76 1.63", "Se 1.54 -2.74 -1.61", "W -4.91 0.94 -0.01", "Se -3.26 0.00 1.68", "Se -3.24 -0.04 -1.70"]}, "run_times": ["r²SCAN+rVV10 relaxations of the perfect sheet's unit in VASP, at eight lattice constants (3 atoms): 619 s on 32 vCPUs (AMD EPYC).", "r²SCAN+rVV10 relaxation in VASP, with any trials of other spin states, 6 runs (79 to 81 atoms): 591 to 4,682 s each on 32 vCPUs (AMD EPYC, Intel Xeon).", "r²SCAN+rVV10 relaxation in VASP, with any trials of other spin states (2 atoms): 159 s on 8 vCPUs (Intel Xeon).", "a search for resting places and paths, by the learned potential PET-MAD-S 1.6 (81 atoms): 562 s on 8 vCPUs (Intel Xeon).", "single points in VASP, with any trials of other spin states, by r²SCAN+rVV10, rev-vdW-DF2, RPBE+D3(0), 3 runs (79 to 81 atoms): 3,342 to 7,226 s each on 16 vCPUs (AMD EPYC).", "single points in VASP, with any trials of other spin states, by r²SCAN+rVV10, HSE06+D3(BJ), 3 runs (79 to 81 atoms): 3,016 to 3,728 s each on 32 vCPUs (AMD EPYC, Intel Xeon).", "the guest's vibrations by finite differences, in r²SCAN+rVV10, in VASP (2 atoms): 469 s on 8 vCPUs (AMD EPYC).", "single points in VASP, with any trials of other spin states, by r²SCAN+rVV10, rev-vdW-DF2, RPBE+D3(0) (2 atoms): 477 s on 8 vCPUs (AMD EPYC).", "single points in VASP, with any trials of other spin states, by r²SCAN+rVV10, HSE06+D3(BJ) (2 atoms): 406 s on 8 vCPUs (AMD EPYC).", "single points in VASP, with any trials of other spin states, by r²SCAN+rVV10 (2 atoms): 62 s on 8 vCPUs (AMD EPYC)."]}